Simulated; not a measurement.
{"formula": "Ag2MnV2Se6", "space_group": "C2/m", "property": "orbital make-up of the electronic states", "method": {"name": "r²SCAN, with Löwdin's projections of the states", "program": "our DFT code", "known_error": "In our tests on 61 crystals, our DFT code and VASP agreed within 0.05 eV on a centre and 1 point on a share nine times in ten, but another choice of orbitals often changes a share by 10 to 60% of itself, and typically moves a centre by 0.1 eV, or by 0.3 for an early metal's d and 0.7 for a metal's p."}, "notes": ["Our DFT code projects the states on free atoms' orbitals, made orthogonal by Löwdin's method, and our own script averages over energy, so counts and shares are approximate.", "A shell's centre is the mean energy of the middle 80% of its filled states, over all its element's atoms, and its marks are the means around their 10% and 90% points. Its count includes its share of the bonds, so a formally empty shell has one too.", "Energies are from the Fermi level, and states are counted down to −12 eV, or −17 for V 3d and Se 4p. A shell may have gaps between its marks, so its centre is a mean and needn't be a level. Weight in a distant band can pull a mark far out, and the centre too.", "Densities of states are of both spins, and are converged to about 5%, except beside narrow peaks and in dips. Those at the Fermi level are averaged over about 0.1 eV, so beside a steep edge they take in its tail.", "The rest of the states lies in shells that aren't named, such as most elements' outer s, or in no orbital, as between the atoms. Most metals' empty p shells aren't projected on, so their neighbours' counts and shares take in part of that weight.", "These states are calculated without spin–orbit coupling, which would split Se 4p.", "The remaining notes are on the crystal's structure and ground state.", "r²SCAN can give a metal moments that are too large, or that the real one lacks, and can choose the wrong order."], "caution": "The crystal's structure or ground state is in some doubt; see the notes after the results.", "values": {"filled_shells": {"Ag 4d": {"electrons_per_atom": 9.8, "centre_eV": -3.96, "lower_mark_eV": -5.1, "upper_mark_eV": -2.8}, "Mn 3d": {"electrons_per_atom": 5.3, "centre_eV": -3.66, "lower_mark_eV": -4.9, "upper_mark_eV": -2.1}, "V 3d": {"electrons_per_atom": 3.7, "centre_eV": -1.81, "lower_mark_eV": -4.9, "upper_mark_eV": -0.4}, "Se 4p": {"electrons_per_atom": 4.6, "centre_eV": -3.18, "lower_mark_eV": -5.3, "upper_mark_eV": -1.3}}, "states_at_the_fermi_level_per_eV_per_atom": 0.097, "mean_states_per_eV_per_atom_in_ranges_from_the_fermi_level": {"−1.5 to 0 eV": 0.49, "−0.3 to 0 eV": 0.25, "0 to 0.3 eV": 0.28, "0 to 1.5 eV": 0.4}, "shares_at_the_fermi_level_percent": {"V 3d": 61, "Se 4p": 32, "Ag 4d": 1, "Mn 3d": 1, "the rest": 5}, "states_at_the_fermi_level_per_eV_per_atom_of_its_element": {"Ag 4d": 0.006, "Mn 3d": 0.011, "V 3d": 0.32, "Se 4p": 0.057}}, "structure": {"cell": {"a": 6.406, "b": 10.834, "c": 7.405, "beta": 94.22}, "sites": [["Ag", "4g", 0, 0.141, 0], ["Mn", "2c", 0, 0, 0.5], ["V", "4h", 0, 0.3551, 0.5], ["Se", "4i", 0.3457, 0, 0.7074], ["Se", "8j", 0.1448, 0.1694, 0.3188]], "relaxed_in": "r²SCAN", "starting_structure": "a calculated one from the Alexandria database"}, "ground_state": {"method": "r²SCAN", "program": "our DFT code", "energy_above_hull_meV_per_atom": 37, "magnetic_order": "ferromagnetic", "kind_of_order_is_decided_in_this_method": false}, "notes_on_the_results": {"notes": ["Within 1.5 eV of the Fermi level the density of states, per eV and atom and averaged over about 0.1 eV, is highest (0.95) at −0.60 eV. It stays above half of that from −0.78 to −0.48 eV. Within 1.5 eV of the Fermi level it is lowest (0.097) at +0.05 eV.", "The remaining notes are on the crystal's structure and ground state.", "The magnetic order is undecided, since the lowest states are too close to rank with confidence.", "The ground state's bands, in r²SCAN, touch or overlap only slightly, and that functional can close a real gap."]}, "run_times": {"this_property": ["Our DFT code, r²SCAN single point with density of states (11 atoms, 245 k-points, 1,296-point k-mesh for the density of states, spin-polarised): 2.2 min on 16 vCPUs (AMD EPYC)."]}}